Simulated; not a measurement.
{"formula": "CaAu2F12", "space_group": "P-4m2", "property": "one free layer's structure and bands, and the energy to peel it off the crystal", "method": {"name": "r²SCAN+rVV10, with HSE06 for the gap that is marked so", "program": "dft", "known_error": "In our tests its exfoliation energies lay within the wide scatter of measurements for three crystals and 35% under the one measurement for a fourth, the gaps of 11 monolayers were on average a fifth narrower than tunnelling spectra give on a substrate (which itself narrows them), and the ionisation energies of three dichalcogenides were within 0.15 eV of the usual values on a substrate, so that with the narrow gaps their affinities came out 0.4 to 0.6 eV too large, while wide-gap BN's ionisation energy was 1.5 eV too small. Those tests were all without HSE06."}, "notes": ["Energies are for each Å² that the layer has in the crystal.", "The layer's other figures leave out spin–orbit coupling.", "The shortest contact between the crystal's layers is F–F.", "The layer was relaxed with about 14 Å of vacuum between its images, keeping its symmetry, and wasn't tested for distortions or unstable vibrations. Its cell is converged to about 0.3% by its stress, with any steps made between relaxations in fixed cells.", "The space group and the ground state are the bulk crystal's, as are the sizes of the errors in the later notes, though their warnings about the method hold for the layer too.", "The remaining notes are on the crystal's structure and ground state.", "A real form can lie above another if it is made at high pressure or temperature. DFT can also misrank two forms, as r²SCAN puts rutile above anatase, and hcp Co above bcc.", "In our tests on compounds of Rh, Ir, Pd, Pt or Au with oxygen or a halogen, the gap in r²SCAN+rVV10 was typically 30 to 50% narrower than HSE06's, which may itself be too wide."], "caution": "Some of these results are doubtful; see the notes after them.", "values": {"exfoliation_energy_meV_per_Å2": 9.9, "exfoliation_energy_meV_per_atom": 24, "exfoliation_energy_from_a_better_stacking_meV_per_Å2": 10.3, "layer_band_gap_eV": 2.4, "layer_gap_is_direct": true, "layer_valence_top_at": "M", "layer_conduction_bottom_at": "M", "layer_band_gap_hse06_eV": 4.04, "layer_band_gap_with_spin_orbit_eV": 2.33, "layer_ionisation_energy_eV": 10.27, "layer_electron_affinity_eV": 7.87, "layer_magnetic_order": "none", "layer_thickness_between_outermost_nuclei_Å": 7.05, "layer_strain_when_freed_percent": -2.2, "layer_spacing_in_the_crystal_Å": 6.47, "shortest_contact_between_layers_Å": 2.66}, "structure": {"free_layer": {"layer_group_in_its_standard_setting": "p-4m2", "cell": {"a": 5.882, "b": 5.882, "gamma": 90.0}, "columns": ["element", "x", "y", "height_Å"], "atoms": [["Ca", 0.0, 0.0, 0.0], ["Au", 0.5, 0.0, -1.637], ["Au", 0.0, 0.5, 1.637], ["F", 0.5, 0.0, -3.524], ["F", 0.2533, 0.2118, -1.549], ["F", 0.2533, 0.7882, -1.549], ["F", 0.7467, 0.2118, -1.549], ["F", 0.7467, 0.7882, -1.549], ["F", 0.0, 0.5, -0.278], ["F", 0.5, 0.0, 0.278], ["F", 0.2118, 0.2533, 1.549], ["F", 0.2118, 0.7467, 1.549], ["F", 0.7882, 0.2533, 1.549], ["F", 0.7882, 0.7467, 1.549], ["F", 0.0, 0.5, 3.524]], "relaxed_in": "r²SCAN+rVV10"}, "bulk_crystal": {"cell": {"a": 6.014, "c": 6.466}, "sites": [["Ca", "1a", 0, 0, 0], ["Au", "2g", 0, 0.5, 0.2391], ["F", "2g", 0, 0.5, 0.5315], ["F", "2g", 0, 0.5, 0.9435], ["F", "8l", 0.2066, 0.2579, 0.2282]], "relaxed_in": "r²SCAN+rVV10", "starting_structure": "a calculated one from the Materials Project"}}, "ground_state": {"method": "r²SCAN+rVV10", "program": "dft", "energy_above_hull_meV_per_atom": 34, "magnetic_order": "none"}, "notes_on_the_results": {"notes": ["By an estimate from runs of rigid layers, the crystal would gain 0.4 meV/Å² by sliding its layers to another stacking.", "Where the edges lie is less sure than the gap, since other valleys may come close.", "In HSE06, by the DFT code, at the same positions and without spin–orbit coupling, the layer's gap is 4.04 eV, direct or nearly so. The crystal's gap in HSE06 is 3.79 eV.", "In the DFT code's r²SCAN+rVV10, the layer's gap is 2.33 eV with spin–orbit coupling and 2.40 eV without.", "The remaining notes are on the crystal's structure and ground state.", "The crystal lies 34 meV per atom above another structure of this formula, one built by analogy in space group C2."]}, "run_times": {"this_property": ["r²SCAN+rVV10 single point, 8 runs (15 atoms): from 17 s (80 k-points) to 54 s (16 k-points, cell with vacuum) on 4 vCPUs, summing to 4.5 min.", "r²SCAN+rVV10 relaxation in a fixed cell, 6 runs (15 atoms, 16 k-points, cell with vacuum): from 17 s (3 steps) to 40 s (4 steps) on 16 vCPUs (AMD EPYC), summing to 2.8 min.", "r²SCAN+rVV10 single point with band energies, 2 runs (15 atoms, 16 k-points, bands at 29 k-points, cell with vacuum): 17 to 22 s each on 16 vCPUs (AMD EPYC).", "r²SCAN+rVV10 single point with band energies, 2 runs (15 atoms, 16 k-points, bands at 6 k-points, cell with vacuum): 72 to 98 s each on 4 vCPUs (Intel Xeon).", "HSE06 single point with band energies (15 atoms, 16 k-points, bands at 1 k-point, cell with vacuum): 51 s on 32 vCPUs (AMD EPYC).", "HSE06 single point with band energies, 2 runs (15 atoms, 54 k-points, bands at 1 k-point): 35 to 79 s each on 16 vCPUs.", "r²SCAN+rVV10+SOC single point with band energies (15 atoms, 16 k-points, bands at 10 k-points, cell with vacuum): 75 s on 16 vCPUs (Intel Xeon).", "Together these used 2.7 vCPU-hours."]}}